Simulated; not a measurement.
{"formula": "SnV4O12", "space_group": "C2", "property": "Bader charges", "method": {"name": "r²SCAN, with Bader's analysis of the density", "program": "our DFT code", "known_error": "In our tests on over 100 crystals, our DFT code's and VASP's mean charges of an element differed by 0.01 e in the median, and by about 0.3 e at most, in perchlorates, where our DFT code's match a calculation with all the electrons."}, "notes": ["Sites are numbered by element in the order of the structure's list, and are given only where an element's atoms differ by 0.05 e or more.", "A Bader charge is not an oxidation state: in a salt it's usually smaller, and in an alloy it also counts how the atoms share the space.", "Our own script averages the atoms' charges, and gives any maximum of the density on a bond between two like atoms of a non-metal or metalloid to those atoms.", "The values leave out spin–orbit coupling.", "The remaining notes are on the crystal's structure and ground state.", "In our tests on thirteen oxides of pentavalent V, the gap in r²SCAN was from 13% narrower than the measured one to 30% wider, and more often wider."], "values": {"mean_charges_e": {"Sn": 2.68, "V": 2.3, "O": -0.99}, "charges_of_unlike_sites_e": {"O1": -1.04, "O2": -0.99, "O3": -1.03, "O4": -1.06, "O5": -1.04, "O6": -0.77}, "mean_basin_volumes_Å3": {"Sn": 9.8, "V": 7.5, "O": 17.1}}, "structure": {"cell": {"a": 10.218, "b": 8.895, "c": 5.867, "beta": 110}, "sites": [["Sn", "2a", 0, -0.007, 0], ["V", "4c", 0.1966, 0.3288, 0.9781], ["V", "4c", 0.2091, 0.5085, 0.4951], ["O", "4c", 0.1162, -0.0001, 0.3557], ["O", "4c", 0.1298, 0.8295, 0.9466], ["O", "4c", 0.1349, 0.4263, 0.7041], ["O", "4c", 0.1332, 0.152, 0.9424], ["O", "4c", 0.1496, 0.4216, 0.1979], ["O", "4c", 0.1668, 0.6806, 0.4634]], "relaxed_in": "r²SCAN", "starting_structure": "a calculated one from the Materials Project"}, "ground_state": {"method": "r²SCAN", "program": "our DFT code", "energy_above_hull_meV_per_atom": 37, "magnetic_order": "none"}, "notes_on_the_results": {"notes": ["The basins leave out 2% of the cell, where the density is under 0.001 electrons per bohr³."]}, "run_times": {"this_property": ["Our DFT code, r²SCAN single point with Bader charges (17 atoms, 168 k-points): 13 s on 16 vCPUs (AMD EPYC)."]}}